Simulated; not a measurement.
{"material": "amorphous SiO₂/largely crystalline HfO₂ with an oxide layer of 50% In and 50% Nb", "family": "dipole layers between amorphous silica and largely crystalline hafnia", "design": {"dopant": "Nb", "codopant": "In", "share": 50}, "added_cations_1e14_per_cm2": {"In": 3.63, "Nb": 3.63}, "method": "Learned potentials made this structure. NEP89 quenched the two films, and PET-MAD relaxed them, and then, with every mass set to 25 u, melted the middle of the stack at 5000 K, held it at 3200 K for 4.5 ps, cooled it to 1400 K in 9 ps and then to 100 K, and relaxed it. r²SCAN at 500 eV (PAW, Γ point, dipole correction) then relaxed it for up to 12 steps, towards 0.12 eV/Å. Atoms tagged 0 stayed where the potentials put them, and those tagged 2 moved as one body. The undoped stacks' and crystalline oxides' values were calculated beforehand in the DFT code, with the same PAW files. A threshold shift is the vacuum step of a blank, which is the same stack with a layer of HfO₂, less this stack's.", "check_against_measurements": "This method missed its check: for six elements, differences between mean shifts were 0.32 V off, where 0.25 was allowed and predicting no change gives 0.44. That supports a large change's direction, and not its size. The other quantities are unchecked. No measured shift was compared for In. No measured shift was compared for Nb.", "limits": "There is no silicon channel, gate metal or fixed charge, and the layer was put at the interface by hand. The potentials have no explicit long-range electrostatics. PET-MAD's energies favour large dipoles more than r²SCAN's do, so it probably exaggerates differences between layers. The slab's free faces can set its gap. The melt's height is fixed by an assumed volume for each oxide, which the added thickness mostly repeats.", "note": "This is one small glass. Its step scatters from glass to glass by 0.6 to 1.2 V, depending on the layer, so only the mean of many is a prediction. A state's shares are as the DFT code divides it among the atoms, and another division would give other shares.", "zero_of_the_shifts": "The blank only adds HfO₂ to HfO₂, which should shift nothing, yet its vacuum step lies 0.26 ± 0.05 V from that of the stack with no layer, for an unknown cause. So the zero of these shifts is unsure by about that much, and those from the blank were mostly more negative than the measured ones. This layer's mean shift is negative from the blank and positive from the stack with no layer, so the calculation doesn't show which way it moves a threshold.", "threshold_shift_of_all_cells_V": {"mean": -0.036, "standard_error": 0.068, "cells": 126, "mean_from_the_stack_with_no_layer": 0.229}, "r2SCAN": {"vacuum_step_hafnia_less_silica_eV": -0.896, "slab_gap_eV": 2.797, "highest_filled_state_shares": {"O": 0.94, "Si": 0.0, "Hf": 0.05, "In": 0.01, "Nb": 0.0}, "lowest_empty_state_shares": {"O": 0.49, "Si": 0.02, "Hf": 0.04, "In": 0.37, "Nb": 0.08}, "threshold_shift_V": -0.693, "largest_force_left_eV_per_angstrom": 0.116, "dopants": {"In": {"effective_coordination_number": 4.4, "oxygen_bond_angstrom": 2.112, "share_of_its_oxygens_on_Si": 0.17, "share_of_its_oxygens_on_Hf": 0.5}, "Nb": {"effective_coordination_number": 4.21, "oxygen_bond_angstrom": 1.889, "share_of_its_oxygens_on_Si": 0.17, "share_of_its_oxygens_on_Hf": 0.44}}, "Si_O_Si_bridges": 45, "oxygens_on_one_Si": 6, "O_O_bonds": 0}, "structure_from_the_learned_potentials": {"cell_angstrom": [10.5, 10.5, 29.0], "elements": "O Si O O Si O O O O O O O Si Si O O Si Si O O Si O O O O O O Si Si O Si Si O Si Si Si O Si O O O Si Si O O O O O Si Si O O Si Si O O O O O O Si O O O O Si O O O O Si O O O O Hf O O Hf O O O O O O O Hf O O O O O O Hf O O O O Hf O O O Hf Hf O O Hf Hf O O O O O O O O Hf O Hf O Hf Hf O Hf O Hf O Hf O Hf Hf O Hf O O Hf O Hf Hf O O Hf O Hf In O O In O Nb O O O O O O O O Nb Nb O In O Nb O O O In", "tags": "111010100010011100000100100111111011000101011111000100100001010010110010122222112211112221212122112212111122211111121222122221212111212122211211111111111111111111111111", "positions_angstrom": [[5.011, 5.085, 9.925], [2.255, 6.68, 10.893], [8.913, 2.053, 11.535], [10.174, 3.996, 5.048], [4.882, 0.611, 10.87], [6.128, 1.006, 5.526], [5.334, 1.619, 9.691], [4.032, 7.667, 8.149], [0.287, 7.834, 7.364], [8.171, 8.088, 7.713], [4.573, 8.388, 13.504], [9.475, 1.37, 5.439], [5.433, 10.312, 6.42], [3.575, 4.551, 9.365], [9.835, 8.553, 9.728], [8.527, 9.847, 11.584], [9.619, 8.668, 8.113], [2.504, 10.096, 6.682], [2.319, 4.42, 5.426], [2.261, 8.677, 5.879], [0.765, 8.012, 5.819], [6.967, 6.758, 9.836], [1.303, 0.606, 6.309], [10.314, 9.224, 5.208], [5.941, 6.421, 12.233], [5.412, 8.695, 6.102], [7.575, 3.194, 5.35], [10.1, 6.02, 12.572], [4.581, 6.911, 12.986], [3.177, 3.233, 10.194], [6.266, 5.643, 10.825], [7.909, 0.773, 11.161], [10.056, 3.921, 9.674], [4.936, 7.294, 6.845], [2.686, 2.603, 11.591], [10.077, 3.169, 11.112], [6.409, 2.52, 7.652], [6.594, 1.3, 8.713], [6.242, 6.45, 7.292], [2.391, 5.608, 9.705], [8.523, 5.543, 8.272], [9.573, 8.631, 11.333], [10.264, 0.127, 6.093], [7.915, 0.96, 9.535], [9.867, 4.344, 12.322], [9.973, 6.033, 14.19], [1.027, 2.482, 11.41], [3.479, 6.575, 11.882], [9.132, 2.937, 5.756], [0.816, 5.0, 5.68], [6.099, 10.469, 7.903], [2.312, 8.127, 10.18], [6.217, 2.586, 6.027], [9.75, 4.507, 8.145], [9.102, 7.148, 11.912], [9.269, 3.171, 7.36], [0.504, 5.069, 7.278], [4.152, 6.164, 5.968], [0.719, 6.55, 5.116], [4.453, 9.662, 10.183], [3.755, 4.588, 6.199], [0.98, 6.324, 11.816], [2.544, 9.824, 8.274], [3.454, 4.271, 7.763], [4.338, 4.083, 16.45], [7.463, 6.754, 8.285], [3.585, 1.208, 11.678], [6.348, 0.655, 11.712], [3.888, 0.28, 6.279], [4.923, 3.544, 5.7], [3.411, 8.819, 9.21], [9.679, 10.195, 7.556], [2.102, 3.074, 15.361], [2.73, 2.475, 21.932], [0.004, 2.467, 22.127], [4.134, 7.716, 22.422], [2.762, 0.718, 23.883], [8.014, 0.719, 23.884], [9.093, 5.841, 16.061], [4.274, 7.625, 16.762], [10.498, 5.963, 22.131], [8.008, 4.218, 23.898], [9.004, 9.753, 18.155], [4.02, 0.724, 20.31], [8.343, 5.114, 17.991], [5.725, 5.951, 18.495], [9.381, 4.214, 22.423], [2.758, 4.215, 23.893], [0.323, 0.712, 23.942], [1.019, 0.525, 16.714], [2.721, 5.961, 21.935], [0.228, 5.988, 17.504], [7.971, 5.961, 21.937], [7.512, 5.876, 19.773], [7.98, 2.477, 21.937], [0.004, 9.462, 22.123], [1.435, 0.875, 20.031], [3.782, 7.929, 20.137], [1.471, 2.466, 23.515], [8.01, 7.714, 23.888], [1.118, 2.551, 18.133], [5.569, 7.721, 23.952], [5.012, 7.906, 18.512], [8.014, 2.91, 16.444], [6.398, 9.243, 15.436], [9.084, 4.206, 20.251], [4.134, 4.218, 22.422], [6.722, 2.469, 23.519], [5.25, 9.466, 22.13], [9.065, 2.387, 18.262], [9.185, 0.718, 20.284], [6.54, 4.09, 20.006], [9.105, 7.621, 20.107], [3.961, 3.991, 20.097], [6.372, 2.535, 17.959], [0.319, 7.715, 23.947], [2.36, 2.753, 19.892], [5.574, 0.718, 23.945], [9.386, 7.712, 22.419], [5.567, 4.218, 23.951], [7.761, 9.461, 19.804], [4.14, 0.719, 22.418], [2.758, 7.714, 23.89], [6.718, 5.967, 23.522], [5.255, 2.47, 22.13], [7.766, 2.489, 19.865], [5.247, 5.969, 22.136], [2.646, 9.623, 19.875], [2.728, 9.465, 21.934], [0.015, 0.691, 18.63], [5.052, 4.101, 18.443], [6.639, 7.769, 19.938], [1.47, 9.462, 23.515], [8.59, 7.651, 16.746], [7.98, 9.465, 21.935], [10.322, 4.21, 18.525], [0.316, 4.213, 23.949], [9.391, 0.714, 22.417], [6.72, 9.466, 23.517], [1.192, 4.3, 19.927], [7.516, 4.748, 15.408], [1.466, 5.962, 23.519], [6.384, 9.55, 18.115], [5.163, 0.738, 18.61], [7.364, 3.946, 13.345], [8.574, 2.618, 14.388], [5.502, 3.218, 14.017], [10.179, 7.79, 18.324], [0.339, 9.054, 12.278], [2.45, 1.688, 16.627], [3.638, 2.204, 18.19], [9.907, 3.827, 16.292], [3.802, 0.662, 15.914], [4.256, 5.798, 14.181], [3.821, 9.779, 18.257], [7.182, 4.414, 11.368], [0.978, 9.236, 18.842], [6.647, 0.759, 19.989], [3.988, 4.011, 14.597], [7.926, 9.561, 16.253], [7.89, 0.935, 16.292], [4.13, 9.068, 15.363], [2.001, 9.097, 14.778], [0.53, 9.807, 14.044], [2.921, 3.475, 12.935], [9.41, 9.484, 14.96], [0.745, 1.111, 13.855], [0.13, 2.973, 14.448]]}, "structure_after_r2SCAN": {"cell_angstrom": [10.5, 10.5, 29.0], "elements": "O Si O O Si O O O O O O O Si Si O O Si Si O O Si O O O O O O Si Si O Si Si O Si Si Si O Si O O O Si Si O O O O O Si Si O O Si Si O O O O O O Si O O O O Si O O O O Si O O O O Hf O O Hf O O O O O O O Hf O O O O O O Hf O O O O Hf O O O Hf Hf O O Hf Hf O O O O O O O O Hf O Hf O Hf Hf O Hf O Hf O Hf O Hf Hf O Hf O O Hf O Hf Hf O O Hf O Hf In O O In O Nb O O O O O O O O Nb Nb O In O Nb O O O In", "tags": "111010100010011100000100100111111011000101011111000100100001010010110010122222112211112221212122112212111122211111121222122221212111212122211211111111111111111111111111", "positions_angstrom": [[5.017, 5.043, 9.881], [2.267, 6.667, 10.809], [8.896, 2.054, 11.473], [10.174, 3.996, 5.048], [4.885, 0.599, 10.861], [6.128, 1.006, 5.526], [5.34, 1.621, 9.693], [4.032, 7.667, 8.149], [0.287, 7.834, 7.364], [8.171, 8.088, 7.713], [4.581, 8.404, 13.252], [9.475, 1.37, 5.439], [5.433, 10.312, 6.42], [3.57, 4.531, 9.346], [9.853, 8.566, 9.713], [8.532, 9.835, 11.573], [9.619, 8.668, 8.113], [2.504, 10.096, 6.682], [2.319, 4.42, 5.426], [2.261, 8.677, 5.879], [0.765, 8.012, 5.819], [6.939, 6.784, 9.817], [1.303, 0.606, 6.309], [10.314, 9.224, 5.208], [5.967, 6.31, 12.196], [5.412, 8.695, 6.102], [7.575, 3.194, 5.35], [10.115, 6.02, 12.456], [4.594, 6.886, 12.86], [3.152, 3.186, 10.108], [6.285, 5.604, 10.754], [7.906, 0.748, 11.141], [10.084, 3.935, 9.645], [4.936, 7.294, 6.845], [2.656, 2.568, 11.502], [10.074, 3.14, 11.043], [6.409, 2.52, 7.652], [6.594, 1.3, 8.713], [6.242, 6.45, 7.292], [2.383, 5.594, 9.629], [8.523, 5.543, 8.272], [9.582, 8.628, 11.311], [10.264, 0.127, 6.093], [7.912, 0.929, 9.516], [9.898, 4.331, 12.242], [10.044, 6.076, 14.055], [1.003, 2.42, 11.321], [3.52, 6.503, 11.746], [9.132, 2.937, 5.756], [0.816, 5.0, 5.68], [6.099, 10.469, 7.903], [2.312, 8.134, 10.154], [6.217, 2.586, 6.027], [9.75, 4.507, 8.145], [9.093, 7.131, 11.817], [9.269, 3.171, 7.36], [0.504, 5.069, 7.278], [4.152, 6.164, 5.968], [0.719, 6.55, 5.116], [4.466, 9.657, 10.162], [3.755, 4.588, 6.199], [0.984, 6.316, 11.7], [2.544, 9.824, 8.274], [3.454, 4.271, 7.763], [4.438, 4.072, 16.231], [7.463, 6.754, 8.285], [3.575, 1.196, 11.643], [6.35, 0.639, 11.698], [3.888, 0.28, 6.279], [4.923, 3.544, 5.7], [3.418, 8.822, 9.197], [9.679, 10.195, 7.556], [2.19, 3.114, 15.176], [2.9, 2.449, 21.596], [0.174, 2.441, 21.791], [4.304, 7.691, 22.086], [2.932, 0.692, 23.547], [8.184, 0.693, 23.548], [9.1, 5.814, 15.844], [4.381, 7.525, 16.49], [10.668, 5.938, 21.795], [8.178, 4.192, 23.562], [9.145, 9.728, 17.85], [4.192, 0.671, 19.97], [8.43, 5.002, 17.708], [5.898, 5.935, 18.202], [9.551, 4.188, 22.087], [2.928, 4.19, 23.557], [0.494, 0.686, 23.606], [1.09, 0.508, 16.376], [2.892, 5.935, 21.599], [0.288, 5.969, 17.2], [8.142, 5.935, 21.601], [7.653, 5.859, 19.486], [8.151, 2.451, 21.601], [0.175, 9.436, 21.787], [1.599, 0.836, 19.707], [3.938, 7.905, 19.805], [1.642, 2.44, 23.179], [8.181, 7.689, 23.552], [1.231, 2.505, 17.837], [5.74, 7.695, 23.616], [5.163, 7.863, 18.201], [8.108, 2.85, 16.189], [6.424, 9.167, 15.148], [9.249, 4.165, 19.928], [4.304, 4.192, 22.086], [6.893, 2.444, 23.183], [5.421, 9.44, 21.794], [9.194, 2.327, 17.947], [9.34, 0.691, 19.966], [6.685, 4.077, 19.736], [9.26, 7.591, 19.78], [4.097, 3.964, 19.786], [6.484, 2.532, 17.689], [0.49, 7.689, 23.611], [2.496, 2.731, 19.573], [5.744, 0.692, 23.609], [9.556, 7.687, 22.083], [5.737, 4.192, 23.615], [7.909, 9.429, 19.498], [4.31, 0.694, 22.082], [2.929, 7.688, 23.554], [6.888, 5.941, 23.186], [5.425, 2.444, 21.794], [7.903, 2.475, 19.556], [5.418, 5.943, 21.8], [2.806, 9.594, 19.538], [2.899, 9.439, 21.598], [0.152, 0.656, 18.333], [5.198, 4.103, 18.165], [6.783, 7.751, 19.655], [1.641, 9.436, 23.179], [8.573, 7.604, 16.532], [8.151, 9.439, 21.599], [10.463, 4.177, 18.2], [0.487, 4.187, 23.613], [9.561, 0.688, 22.081], [6.891, 9.44, 23.181], [1.357, 4.296, 19.574], [7.56, 4.668, 15.158], [1.637, 5.936, 23.183], [6.527, 9.494, 17.801], [5.304, 0.72, 18.279], [7.402, 3.841, 13.156], [8.656, 2.518, 14.179], [5.473, 3.237, 13.707], [10.309, 7.793, 17.986], [0.36, 9.029, 12.232], [2.55, 1.657, 16.336], [3.751, 2.147, 17.884], [9.999, 3.808, 16.0], [3.88, 0.654, 15.569], [4.206, 5.841, 14.081], [3.967, 9.757, 17.897], [7.256, 4.386, 11.2], [1.133, 9.213, 18.505], [6.806, 0.726, 19.643], [4.006, 4.03, 14.403], [7.918, 9.519, 16.015], [7.824, 0.885, 16.056], [4.17, 9.029, 15.155], [2.049, 8.96, 14.67], [0.628, 9.804, 13.977], [2.85, 3.528, 12.78], [9.488, 9.476, 14.821], [0.914, 1.093, 13.705], [0.229, 2.969, 14.188]]}, "run_times": ["melt and quench of 2 cells with the learned potential PET-MAD, 64 runs (168 atoms): 4,223 to 6,777 s each on 4 vCPUs (AMD EPYC).", "r²SCAN relaxation, 127 runs (168 atoms): 143 to 1,041 s each on 16 vCPUs (AMD EPYC, Intel Xeon).", "HSE06 single point, 4 runs (168 atoms): 606 to 761 s each on 16 vCPUs (AMD EPYC, Intel Xeon)."]}